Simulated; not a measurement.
{"formula": "Bi3InO6", "space_group": "R-3", "property": "point defect", "of": {"defect": "Yb on Bi's site"}, "method": {"name": "r²SCAN supercell at one k-point, searched from several starting structures in PBEsol, corrected for its size, and set against HSE06's band edges", "program": "VASP 6.6.1, with our DFT code for the band edges and the permittivity, and pydefect 0.10.1 for the correction", "known_error": "Levels of a 4f shell weren't checked against measurement, but in r²SCAN Eu's lay 1.1 and 2.9 eV nearer the valence band, in two crystals, than an empirical model of spectra puts them; formation energies were 0.5 eV off for Schottky and Frenkel pairs, nearly all in halides, and a like calculation of neutral oxygen vacancies was 0.8 eV off."}, "notes": ["Charges from +1 to −1 were calculated, in a supercell of 60 atoms whose images lie 10.3 Å apart. There, at one mean-value k-point, away from Γ, VASP relaxed eight defect structures with PBEsol, and then, with r²SCAN, the best at each charge that the defect held. A relaxation stops, often at its first step in the second functional, once it is predicted to gain under 4 meV more in the first or 8 meV in the second, and that gain is counted. One that runs out of steps may have up to 50 meV left. The size correction (after Kumagai and Oba) uses a static permittivity of 15 to 28 by axis.", "The band edges are HSE06's, by our DFT code, 3.4 eV apart. Aligned by the mean electrostatic potential, HSE06's valence-band top lies 0.45 eV below r²SCAN's, and its conduction-band bottom 0.21 eV above r²SCAN's, whose gap is 2.72 eV with the supercell's settings. These values leave out spin–orbit coupling, which narrows the ground state's gap by 0.23 eV. Unless it is said below, a deep level stays put while those edges move, so its depth changes by that edge's shift.", "Only the nearest neighbours are listed, so longer bonds may be left out.", "The remaining notes are on the crystal's structure and ground state.", "With spin–orbit coupling a gap in r²SCAN is usually too narrow, so it needn't be nearer the real one than the gap without."], "caution": "Some of these results are doubtful; see the notes after them.", "values": {"stable_charges": null, "transition_levels": null, "formation_energy_with_fermi_level_at_valence_band_top_eV": null, "formation_energy_with_fermi_level_in_mid_gap_eV": null}, "structure": {"cell": {"a": 10.327, "c": 10.749}, "sites": [["Bi", "18f", 0.05, 0.2571, 0.2031], ["In", "3a", 0, 0, 0], ["In", "3b", 0, 0, 0.5], ["O", "18f", 0.0202, 0.1725, 0.8715], ["O", "18f", 0.0562, 0.2017, 0.3936]], "relaxed_in": "r²SCAN", "starting_structure": "a calculated one from the Alexandria database"}, "ground_state": {"method": "r²SCAN", "program": "our DFT code", "energy_above_hull_meV_per_atom": 59, "magnetic_order": "none"}, "notes_on_the_results": {"notes": ["The defect's levels aren't settled, since at a charge of +1 a run didn't finish or didn't settle.", "The study goes on without counting those runs of the defect, so none of the numbers below is settled. That leaves no calculated state at a charge of +1, though one there may be stable. It may lie far lower, so any formation energy below may be far too high, and any charge beyond those that were calculated is a guess. As the Fermi level rises through the gap, the defect's charge goes from 0 to −1. (0/−1) lies 2.57 eV above the valence-band top and 0.82 eV below the conduction-band bottom. A missing state could only deepen the acceptor level.", "At a charge of −1, it has 6 O at 2.22 to 2.57 Å, where Bi had 4 O at 2.14 to 2.42 Å. At a charge of 0, with one unpaired electron and 90% of the atoms' spin on one Yb, it has 6 O at 2.16 to 2.48 Å, where Bi had 4 O at 2.14 to 2.42 Å.", "Formation energy, not settled: 0.26 eV with the Fermi level in mid-gap (0.26 eV at the valence-band top and −0.55 eV at the conduction-band bottom), under the conditions of growth that favour the defect most, with chemical potentials, counted from the elements at 0 K, of −7.02 eV for Yb and −1.56 eV for Bi, in equilibrium with solid Bi₂O₃ from the Materials Project and solid Yb₂O₃ from the Materials Project. Where the energy is below zero, the defect would form until it had moved the Fermi level. These energies put the crystal 59 meV per atom above its competing phases of other formulas, so it is taken as level with them, which narrows the chemical potentials' range or fixes them.", "At a charge of −1 the defect can capture a hole from the valence-band top, which frees 2.57 eV. Its luminescence isn't settled, since its levels aren't, so these numbers are only for information. The atoms then move, by 2.1 amu^½ Å in mass-weighted distance, and give 0.50 eV to phonons, so the emission peaks at 2.07 eV. Of that relaxation, 0.25 eV is the correction for the cell's size, mostly for the ions' polarisation beyond it. The motion and its forces are only those within the cell. By the forces that set off that motion, the phonons' mean energy is 46 meV, and so the Huang–Rhys factor is 11. That makes the band 0.36 eV wide at half its height in the cold, and 0.42 eV at 300 K. The two states' parabolas cross 2.2 eV up, which is the classical barrier to capture without light. Any error in HSE06's gap passes into these energies.", "At a charge of +1 and −1 at least one starting structure didn't settle, or rearranged the whole cell, and is left out. Where Yb has a partly filled d or f shell, its levels are less sure, since r²SCAN misplaces such a shell. Spin–orbit coupling is left out, though it is strong in the f shell of Yb.", "The remaining notes are on the crystal's structure and ground state.", "Without spin–orbit coupling, a wide gap in r²SCAN of an oxide of Bi is typically within about 10% of the measured edge of absorption."]}, "run_times": {"this_property": ["Our DFT code, r²SCAN single point (20 atoms, 54 k-points): 14 s on 4 vCPUs (Intel Xeon Platinum 8488C).", "Our DFT code, HSE06 single point with band energies (20 atoms, 54 k-points, bands at 3 k-points): 2.9 min on 16 vCPUs (AMD EPYC).", "Our DFT code, r²SCAN single point with band energies (20 atoms, 81 k-points, bands at 4 k-points): 11 s on 4 vCPUs (Intel Xeon 6975P-C).", "Our DFT code, r²SCAN DFPT Γ-point phonons, permittivity and Born charges with their ground state (20 atoms, 54 k-points, further k-points of its own for the field's response): 74 s on 16 vCPUs (AMD EPYC).", "pydefect, finite-size charge corrections, 3 runs: 2 to 4 s each on 4 vCPUs (AMD EPYC), summing to 8 s.", "Its runs, timed or not, include those on the perfect crystal, and any on an element, but not those behind its hull of competing phases."]}}